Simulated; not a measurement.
{"formula": "Zr3N4", "space_group": "Pnma", "property": "point defect", "of": {"defect": "interstitial Zr"}, "method": {"name": "HSE06 supercell at one k-point, with the atoms held where r²SCAN left them after a search in PBEsol, and corrected for its size", "program": "VASP 6.6.1, with our DFT code for the band gap and the permittivities, and pydefect 0.10.1 for the correction", "known_error": "This sort of defect wasn't checked systematically, but donors' levels deeper than 0.1 eV were 0.3 eV from measured ones on average, and anion vacancies' 0.5 eV."}, "notes": ["Charges from +4 to +2 were calculated, in a supercell of 84 atoms whose images lie 9.8 Å apart. There, at one mean-value k-point, away from Γ, VASP relaxed ten defect structures with PBEsol, and then, with r²SCAN, the best at each charge that the defect held. A relaxation stops, often at its first step in the second functional, once it is predicted to gain under 4 meV more in the first or 8 meV in the second, and that gain is counted. One that runs out of steps may have up to 50 meV left. The size correction (after Kumagai and Oba) uses a static permittivity of 46 to 70 by axis.", "Where Zr has a partly filled d or f shell, its levels are less sure, since its structures and spins are r²SCAN's, and a hybrid too can misplace such a shell.", "Each charge's spin was chosen in PBEsol, at a k-point that splits degenerate levels, so a higher one may be the true one. Only its likeliest places were calculated, so a lower one may have been missed. Only the nearest neighbours are listed, so longer bonds may be left out.", "The remaining notes are on the crystal's structure and ground state.", "The gap in r²SCAN is typically 20 to 30% too narrow, by our tests."], "caution": "Some of these results are doubtful; see the notes after them.", "values": {"host_band_gap_eV": 1.98, "stable_charges": null, "transition_levels": [{"charges": "+4/+3", "above_valence_band_eV": 1.49, "below_conduction_band_eV": 0.49}, {"charges": "+3/+2", "above_valence_band_eV": null, "below_conduction_band_eV": null}, {"charges": "+2/+1", "above_valence_band_eV": null, "below_conduction_band_eV": null}, {"charges": "+1/0", "above_valence_band_eV": null, "below_conduction_band_eV": null}]}, "structure": {"cell": {"a": 9.797, "b": 3.282, "c": 10.817}, "sites": [["Zr", "4c", 0.0691, 0.25, 0.1249], ["Zr", "4c", 0.1069, 0.25, 0.5935], ["Zr", "4c", 0.2308, 0.25, 0.8529], ["N", "4c", 0.006, 0.25, 0.7745], ["N", "4c", 0.2624, 0.25, 0.2151], ["N", "4c", 0.3567, 0.25, 0.4819], ["N", "4c", 0.397, 0.25, 0.9723]], "relaxed_in": "r²SCAN", "starting_structure": "a calculated one from the Materials Project"}, "ground_state": {"method": "r²SCAN", "program": "our DFT code", "energy_above_hull_meV_per_atom": 0, "magnetic_order": "none"}, "notes_on_the_results": {"notes": ["VASP then ran HSE06 on four of the defect's structures and on the perfect cell, with the atoms held. Those are the states that were stable in r²SCAN or might become so, and the hybrid hasn't tested any other charge. The valence-band top is the perfect cell's highest level, moved by r²SCAN's step from its k-point to the true top, and the gap of 2.0 eV is HSE06's by our DFT code.", "A carrier is widely spread in the hybrid. In so small a cell its exchange with itself and the size correction then make its level too deep, so that isn't settled.", "As the Fermi level rises through the gap, the defect's charge seems to go from +4 to +3, then +2, then +1, then 0. (+4/+3) lies 1.49 eV above the valence-band top and 0.49 eV below the conduction-band bottom. (+3/+2) isn't settled, and came out 1.60 eV above the valence-band top and 0.38 eV below the conduction-band bottom. (+2/+1) isn't settled: at a charge of +1, its electron might trap itself in so polar a crystal, and no distortion that would trap it was calculated. (+1/0) isn't settled: at a charge of +1, its electron might trap itself in so polar a crystal, and no distortion that would trap it was calculated. It isn't known whether the defect can turn negative.", "Counting from the valence-band top, the study from r²SCAN's energies, in the same gap, has (+4/+3) at 1.49 eV; (+3/+2) unsettled at 1.83 eV; (+2/+1) not settled; (+1/0) not settled. That study's energy at a charge of +3 isn't plain r²SCAN's, whose self-interaction tends to spread a carrier. The trapped electron's energy is taken from its orbital, as calculated in the same structure without that carrier. Not all of that study's levels are settled.", "At a charge of +4, it has 7 N at 2.04 to 2.46 Å. At a charge of +3, with one unpaired electron and 56% of the atoms' spin on two Zr, it has 7 N at 2.10 to 2.50 Å. At a charge of +2, it has 6 N at 2.13 to 2.59 Å.", "At a charge of +2 a carrier has a wide orbital, which in so small a cell gains up to 0.13 eV too much by exchange with itself, so it may be bound that much less. With self-interaction taken out, the study in r²SCAN traps an electron 0.49 eV from the conduction-band bottom, at a charge of +3. Methods can differ by half an eV or more on such a carrier, even on one structure."]}, "run_times": {"this_property": ["Our DFT code, r²SCAN single point (28 atoms, 32 k-points): 14 s on 4 vCPUs (AMD EPYC).", "Our DFT code, HSE06 single point with band energies (28 atoms, 48 k-points, bands at 1 k-point): 4.0 min on 16 vCPUs (AMD EPYC).", "Our DFT code, r²SCAN single point with band energies (28 atoms, 81 k-points, bands at 4 k-points): 9 s on 16 vCPUs (AMD EPYC).", "Our DFT code, r²SCAN DFPT Γ-point phonons, permittivity and Born charges with their ground state (28 atoms, 84 k-points, further k-points of its own for the field's response): 3.0 min on 16 vCPUs (AMD EPYC).", "pydefect, finite-size charge corrections, 22 runs: 2 to 6 s each on 4 vCPUs (AMD EPYC), summing to 65 s.", "Its runs, timed or not, include those on the perfect crystal, and the semilocal search for the defect's structures."]}}